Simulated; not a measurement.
{"formula": "La3Ag3Bi4", "space_group": "I-43d", "property": "Bader charges", "method": {"name": "r²SCAN+rVV10, with Bader's analysis of the density", "program": "our DFT code", "known_error": "In our tests on over 100 crystals, our DFT code's and VASP's mean charges of an element differed by 0.01 e in the median, and by about 0.3 e at most, in perchlorates, where our DFT code's match a calculation with all the electrons."}, "notes": ["A Bader charge is not an oxidation state: in a salt it's usually smaller, and in an alloy it also counts how the atoms share the space.", "Our own script averages the atoms' charges, and gives any maximum of the density on a bond between two like atoms of a non-metal or metalloid to those atoms.", "The values leave out spin–orbit coupling.", "The remaining notes are on the crystal's structure and ground state.", "The ground state's band edges weren't searched for again with spin–orbit coupling, so its gap with that may be too wide. The ground state's two gaps alone don't show whether spin–orbit coupling has inverted the bands.", "With spin–orbit coupling a gap in r²SCAN+rVV10 is usually too narrow, unless the bands are inverted, so it needn't be nearer the real one than the gap without."], "caution": "The crystal's structure or ground state is in some doubt; see the notes after the results.", "structure": {"cell": {"a": 10.351}, "sites": [["La", "12a", 0.375, 0, 0.25], ["Ag", "12b", 0.875, 0, 0.25], ["Bi", "16c", 0.085, 0.085, 0.085]], "relaxed_in": "r²SCAN+rVV10", "starting_structure": "a calculated one from the Alexandria database"}, "values": {"mean_charges_e": {"La": 1.54, "Ag": -0.58, "Bi": -0.72}, "mean_basin_volumes_Å3": {"La": 23.8, "Ag": 22.5, "Bi": 34.6}}, "ground_state": {"method": "r²SCAN+rVV10", "program": "our DFT code", "energy_above_hull_meV_per_atom": 38, "magnetic_order": "none"}, "notes_on_the_results": {"notes": ["The remaining notes are on the crystal's structure and ground state.", "At its size, the gap in r²SCAN+rVV10 is typically 20 to 40% too narrow, by our tests, and can be under half the real one."]}, "run_times": {"this_property": ["Our DFT code, r²SCAN+rVV10 single point with Bader charges (20 atoms, 5×5×5 k-mesh): 69 s on 4 vCPUs (AMD EPYC)."]}}